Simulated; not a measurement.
{"formula": "YbCrO3", "space_group": "Pnma", "property": "magnetic ground state among collinear orders", "method": {"name": "r²SCAN", "program": "dft", "known_error": "On compounds of Ce, Yb and the actinides in our tests, it told rightly whether a magnet has a net moment or is an antiferromagnet in 29 of 41, and gave moments to 30 of 43 that have no magnetic order. Its competing phases and elements may have used any of our builds. Put on one zero, their energies agreed within 0.13 meV per atom in nine of ten, but about one magnetic run in fifty ended in another state."}, "notes": ["The moments are spins alone, and a site's is that within a sphere whose radius is about 0.4 of its atom's shortest bond.", "The values with spin–orbit coupling rest on a further run, with no atom moved and the spins started along c. All the others leave it out.", "r²SCAN binds trivalent Yb too weakly, by about 0.6 eV for each Yb atom beyond its usual error, and divalent YbCl₂ by 0.4, in our tests against measurement. It also puts Yb's filled 4f levels too high, which narrows the gap of a compound of divalent Yb or closes it.", "Beside the open 4f shell of trivalent Ce, Eu or Yb, the gap in r²SCAN usually opens at the 4f levels, and was 4 to 8 times too narrow in our tests on five oxides."], "caution": "Some of these results are doubtful; see the notes after them.", "structure": {"cell": {"a": 5.481, "b": 7.475, "c": 5.198}, "sites": [["Yb", "4c", 0.0708, 0.25, 0.4785], ["Cr", "4a", 0, 0, 0], ["O", "4c", 0.4643, 0.25, 0.6104], ["O", "8d", 0.199, 0.5568, 0.6945]], "relaxed_in": "r²SCAN", "starting_structure": "a calculated one from the Materials Project"}, "values": {"magnetic_order": "antiferromagnetic", "kind_of_order_is_decided_in_this_method": true, "net_moment_μB_per_formula_unit": 0.0, "site_moments_μB": {"Yb": [0.83, -0.83], "Cr": [2.24, -2.24]}, "with_spin_orbit": {"sizes_of_spin_moments_μB": {"Yb": 0.76, "Cr": 2.25}}, "without_it_on_the_same_k_points": {"sizes_of_spin_moments_μB": {"Yb": 0.83, "Cr": 2.24}}, "list_of_orders": [{"order": "spins opposed in all of the Cr–Cr pairs at 3.73 Å, all at 3.79 Å, all of the Yb–Yb pairs at 3.65 Å and all at 3.81 Å", "energy_meV_per_magnetic_atom": -38}, {"order": "the ground state's order (spins opposed in all of the Cr–Cr pairs at 3.73 Å, all at 3.79 Å, none of the Yb–Yb pairs at 3.65 Å and all at 3.81 Å)", "energy_meV_per_magnetic_atom": -38}, {"order": "spins opposed in none of the Cr–Cr pairs at 3.73 Å, all at 3.79 Å, all of the Yb–Yb pairs at 3.65 Å and none at 3.81 Å", "energy_meV_per_magnetic_atom": -37}, {"order": "Cr opposed to Yb", "energy_meV_per_magnetic_atom": -13.9}, {"order": "parallel spins", "energy_meV_per_magnetic_atom": 0}]}, "measured": ["The measured magnetic order of its Cr atoms is antiferromagnetic, in a G-type pattern, by neutron diffraction, at low temperature (Deepak et al., Physical Review Materials, 2021).", "A real order can be non-collinear, or repeat over a longer distance than any of the few arrangements that are calculated."], "ground_state": {"method": "r²SCAN", "program": "dft", "energy_above_hull_meV_per_atom": 0}, "notes_on_the_results": {"notes": ["By their coarse meshes of k-points, the list's energies can be several meV off.", "Learned potentials relaxed some other structures of this formula and put them higher, and DFT didn't calculate them, so one may still be lower.", "Cr spins are opposed in all of the Cr–Cr pairs at 3.74 Å and in all at 3.78 Å. Yb spins are parallel out to 3.63 Å, and opposed in all of the Yb–Yb pairs at 3.82 Å and in none at 3.93 Å. The pairs of Cr spins that O bridges at over 140° are Cr–O–Cr at 3.74 Å (144°) and 3.78 Å (146°), all opposed.", "This is the lowest state found from 39 collinear starts. The list's distances and energies, per Yb or Cr atom, are from rougher runs with fewer k-points, on the structure relaxed from parallel spins. With the two compared states relaxed and with the full k-points, this state lies 60 meV per Yb or Cr atom below parallel spins. The order that is lowest in the list ends 0.8 meV per Yb or Cr atom above this one. The list leaves out further states, from −36 up.", "In its magnetic order, a distortion shifts atoms by up to 0.06 Å, which is averaged out in the structure that is given. Before that averaging, Yb has 8 O at 2.22 to 2.72 Å."]}}